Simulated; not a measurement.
{"formula": "La2Co2Ge2N", "space_group": "C2/m", "property": "plasma frequency and Fermi velocity", "method": {"name": "r²SCAN", "program": "The DFT code and BoltzTraP2 26.3.1", "known_error": "In our tests on 28 metals, its plasma frequencies missed the measured ones by 13% in the median and were mostly too high, most of all in the magnets Fe and FeSn, at 1.7 and 2.6 times the measured."}, "notes": ["BoltzTraP2 interpolated the bands from 3349 irreducible k-points. The sums over the Fermi surface are at 300 K, without spin–orbit coupling. The plasma frequency is Drude's, unscreened. All electrons are taken to have one mean free path λ, which isn't calculated. Correlations that make electrons heavier are left out.", "These are the figures of the magnetic order that is given, and can change much with that order.", "The remaining notes are on the crystal's structure and ground state.", "A non-collinear magnetic order, of which none was calculated, may be lower.", "r²SCAN can give a metal moments that are too large, or that the real one lacks, and can choose the wrong order."], "caution": "The crystal's structure or ground state is in some doubt; see the notes after the results.", "structure": {"cell": {"a": 11.266, "b": 4.009, "c": 7.102, "beta": 127.53}, "sites": [["La", "4i", 0.4478, 0, 0.7152], ["Co", "4i", 0.1872, 0, 0.0782], ["Ge", "4i", 0.1777, 0, 0.7328], ["N", "2a", 0, 0, 0]], "relaxed_in": "r²SCAN", "starting_structure": "a calculated one from the Alexandria database"}, "values": {"plasma_frequency_eV": 2.72, "rms_fermi_velocity_1e5_m_per_s": 3.58, "resistivity_times_mean_free_path_1e-16_ohm_m2": 25.2, "lowest_plasma_frequency_eV": 1.76, "highest_plasma_frequency_eV": 3.44, "resistivity_times_mean_free_path_along_best_axis_1e-16_ohm_m2": 15.5, "resistivity_times_mean_free_path_along_worst_axis_1e-16_ohm_m2": 58.4, "spin_polarisation_of_current_percent": 42}, "ground_state": {"method": "r²SCAN", "program": "dft", "energy_above_hull_meV_per_atom": 58, "magnetic_order": "ferromagnetic", "kind_of_order_is_decided_in_this_method": false}, "notes_on_the_results": {"notes": ["The plasma frequency is 3.44 eV along b, 2.69 at 16° from the normal to the bc plane and 1.76 at 16° from c, with a root mean square of 2.72.", "The resistivity times λ is 15.5 × 10⁻¹⁶ Ω m² along b, 26.6 at 14° from the normal to the bc plane and 58.4 at 14° from c, with a harmonic mean of 25.2.", "The mean plasma frequency is 2.29 eV for the majority spin and 1.47 eV for the minority spin, which add in squares. In these sums the two spins have 0.24 and 0.16 states per eV and atom, with root-mean-square velocities of 3.86 and 3.10 × 10⁵ m/s. With one relaxation time, the current's spin polarisation is 42%, in favour of the majority spin.", "The remaining notes are on the crystal's structure and ground state.", "The magnetic order is undecided, since the lowest states are too close to rank with confidence."]}, "run_times": {"this_property": ["r²SCAN single point with band energies, 11 runs (7 atoms, 768 k-points, spin-polarised): from 26 s (bands at 320 k-points) to 54 s (bands at 838 k-points) on 16 vCPUs, summing to 6.2 min.", "BoltzTraP2, band interpolation and Boltzmann transport, 3 runs (7 atoms, 9 bands): from 4 s (164 irreducible k-points) to 8 s (1,224 irreducible k-points) on 4 vCPUs (Intel Xeon), summing to 16 s.", "BoltzTraP2, band interpolation and Boltzmann transport (7 atoms, 9 bands, 3,349 irreducible k-points): 26 s on 32 vCPUs (Intel Xeon).", "Together these used 1.9 vCPU-hours."]}}